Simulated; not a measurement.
{"formula": "NbBe12", "space_group": "I4/mmm", "property": "surface energy and work function", "of": {"face": "(1 0 0)", "terminations": ["NbBe4, with Be at 1.08 Å beneath it as cut", "Be, with Be at 0.51 Å and 4 Be at 0.75 Å beneath it as cut"]}, "method": {"name": "r²SCAN on a slab", "program": "dft", "known_error": "In our r²SCAN tests, work functions were 0.2 eV too low on average and up to 0.7 (37 faces of 16 crystals), and five elements' mean surface energies within 21% of measurement; compounds' are untested."}, "notes": ["The surface stress is rough: in our test on one face of a metal, it went from 0.8 to 1.9 N/m with the mesh and the thickness.", "The cut breaks 61.9 Be–Be (2.12 to 2.60 Å) and 22.8 Nb–Be (2.58 to 2.80 Å) bonds per nm², for the two new faces together.", "The slab's two sides differ, so its energy and stress are their means, and any pair of numbers is in the order of the terminations.", "The slab is bare and stoichiometric. A learned potential (PET-OMat) chose its cut and starting positions, from which r²SCAN relaxed it, with its middle held. A reconstruction may have been missed, and no other thickness was tried."], "values": {"mean_surface_energy_J_per_m2": 2.52, "work_function_eV": [4.97, 4.89], "mean_tensile_surface_stress_averaged_over_directions_N_per_m": 1.6, "outer_atoms_move_out_from_slab_middle_A": [{"Nb": -0.15, "Be": {"least": -0.04, "greatest": 0.07}}, {"Be": -0.1}]}, "structure": {"cell": {"a": 7.331, "c": 4.189}, "sites": [["Nb", "2a", 0, 0, 0], ["Be", "8f", 0.25, 0.25, 0.25], ["Be", "8i", 0.3522, 0, 0], ["Be", "8j", 0.2828, 0.5, 0]], "relaxed_in": "r²SCAN", "starting_structure": "a calculated one from the Materials Project", "slab": {"atoms": 39, "thickness_A": 11.0, "surface_cell": {"a": 4.19, "b": 7.33, "gamma": 90.0}}}, "ground_state": {"method": "r²SCAN", "program": "dft", "energy_above_hull_meV_per_atom": 0, "magnetic_order": "none"}, "run_times": {"this_property": ["The learned potential PET-OMat, first guess at the structure, which DFT may not use (13 atoms): 22 s on 4 vCPUs (Intel Xeon).", "The learned potential PET-OMat, screening and relaxations of candidate slabs, 3 runs (at most 112 atoms): from 63 s (1 face) to 3.1 min (12 faces) on 16 vCPUs (Intel Xeon), summing to 5.3 min.", "r²SCAN relaxation in a fixed cell, 5 runs (cell with vacuum): from 22 s (26 atoms, 81 k-points, 5 steps) to 2.1 min (78 atoms, 28 k-points, 6 steps) on 16 vCPUs, summing to 3.7 min.", "r²SCAN single point, 10 runs: from 10 s (13 atoms, 13×13×13 k-mesh) to 82 s (78 atoms, 50 k-points, cell with vacuum) on 16 vCPUs, summing to 6.4 min.", "Together these used 4.1 vCPU-hours.", "These runs were for 5 cuts of its faces together."]}}